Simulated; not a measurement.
{"formula": "ScFe6Ge4", "space_group": "R-3m", "property": "vacancy", "of": {"defect": "Ge vacancy", "site": ["Ge", "6c", 0, 0, 0.1306], "charge": 0}, "method": {"name": "r²SCAN supercell, relaxed in a fixed cell", "program": "dft", "known_error": "In 25 pure metals the vacancy's energy was 0.3 eV from the measured one on average and up to 1.1 eV off; no alloy or metallic compound was checked, and of magnetic compounds only two oxides, whose O vacancies were 0.3 and 0.9 eV too high."}, "notes": ["It is in an antiferromagnetic supercell of 88 atoms that repeats every 10.2 Å.", "In the compound the chemical potential of Ge is at most its element's, and wherever it is lower, the vacancy costs less by as much.", "An element's sites are numbered in the order in which the structure lists them.", "The remaining notes are on the crystal's structure and ground state.", "r²SCAN can give a metal moments that are too large, or that the real one lacks, and can choose the wrong order."], "structure": {"cell": {"a": 5.095, "c": 19.977}, "sites": [["Sc", "3a", 0, 0, 0], ["Fe", "18h", 0.1623, 0.8377, 0.4368], ["Ge", "6c", 0, 0, 0.1306], ["Ge", "6c", 0, 0, 0.3329]], "relaxed_in": "r²SCAN", "starting_structure": "a calculated one from the Materials Cloud three-dimensional crystals database, as copied in the data set Massive Atomic Diversity"}, "values": {"formation_energy_with_its_atom_put_in_its_element_eV": 1.69, "the_same_with_no_atom_moved_eV": 2.26, "element_as": "Ge (space group Fd-3m)", "change_of_net_moment_muB": 1.0}, "ground_state": {"method": "r²SCAN", "program": "dft", "energy_above_hull_meV_per_atom": 0, "magnetic_order": "antiferromagnetic"}, "notes_on_the_results": {"notes": ["Of the sites that DFT relaxed, the cheapest is Ge1.", "Relaxing moves the nearest atoms: 9 Fe by 0.01 to 0.19 Å inwards; 1 Sc by 0.49 Å inwards.", "A learned potential (PET-OMat) gave DFT its first guesses, and found no other low minimum by pushing the atoms around this vacancy. From the undistorted crystal, DFT reached the same energy. Also relaxed: Ge2, 0.09 eV higher (its largest move is Ge's 0.11 Å)."]}, "run_times": {"this_property": ["The learned potential PET-OMat, relaxations of a supercell with a vacancy (87 atoms, 2 defect positions): 50 s on 16 vCPUs (AMD EPYC).", "r²SCAN relaxation in a fixed cell, 4 runs (16 k-points, spin-polarised): from 43 s (88 atoms, 4 steps) to 3.8 min (87 atoms, 6 steps) on 16 vCPUs, summing to 9.4 min.", "r²SCAN single point, 5 runs (spin-polarised): from 53 s (87 atoms, 16 k-points) to 14 min (87 atoms, 196 k-points) on 16 vCPUs, summing to 28 min.", "r²SCAN single point (22 atoms, 64 k-points, spin-polarised): 47 s on 4 vCPUs (Intel Xeon).", "Together these used 10 vCPU-hours.", "Its runs, timed or not, include those on the perfect crystal, but not any shared ones behind its element's energy."]}}